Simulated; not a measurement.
{"formula": "Ba2AlGe", "space_group": "Amm2", "property": "relaxed structure and formation energy", "method": {"name": "r²SCAN", "program": "dft", "known_error": "On alloys and other crystals with few anions or none in our tests, it missed measured formation enthalpies by 0.05 eV per atom and volumes by 1.5% on average. Its competing phases and elements may have used any of our builds. Put on one zero, their energies agreed within 0.13 meV per atom in nine of ten, but about one magnetic run in fifty ended in another state."}, "notes": ["A learned potential took the relaxation's first steps, and DFT finished it. No distortion of lower symmetry was looked for, except any that an order of spins or orbitals brings, so the crystal may be unstable against one.", "The hull is built from a list of measured and predicted phases of these elements, in the same method. Most of those were relaxed by a learned potential and then loosely by DFT, which in a few left the potential's cell as it was.", "The states at the Fermi level are averaged over about 0.1 eV.", "A label such as Ba1 counts that element's sites, in the structure's order.", "The formation energy is relative to bcc Ba, fcc Al and diamond Ge.", "Our list of phases has no other structure of this formula, so none was compared."], "caution": "Some of these results are doubtful; see the notes after them.", "structure": {"cell": {"a": 4.375, "b": 5.089, "c": 12.666}, "sites": [["Ba", "2a", 0, 0, 0], ["Ba", "2b", 0.5, 0, 0.28], ["Al", "2a", 0, 0, 0.6937], ["Ge", "2b", 0.5, 0, 0.577]], "relaxed_in": "r²SCAN", "before_relaxation": {"source": "a guess, made by putting other elements into a known structure and scaling its cell", "space_group": "Amm2", "cell": {"a": 4.364, "b": 5.073, "c": 12.965}, "sites": [["Ba", "2a", 0, 0, 0], ["Ba", "2b", 0.5, 0, 0.2835], ["Al", "2a", 0, 0, 0.6909], ["Ge", "2b", 0.5, 0, 0.5817]]}}, "values": {"formation_energy_eV_per_atom": -0.507, "energy_above_hull_meV_per_atom": 45, "cohesive_energy_eV_per_atom": 3.39, "band_gap_eV": 0.0, "states_at_fermi_level_per_eV_per_atom": 0.33, "unenhanced_sommerfeld_coefficient_mJ_per_K2_per_mol_of_atoms": 0.77, "density_g_per_cm3": 4.41, "volume_Å3_per_atom": 35.25, "magnetic_order": "ferromagnetic", "kind_of_order_is_decided_in_this_method": false, "net_moment_μB_per_formula_unit": 0.76, "dimensions_of_bonding": 3, "is_polar": true, "nearest_neighbours_Å": {"Al–Ge": 2.64, "Ba–Ge": 3.49, "Ba–Al": 3.53}, "neighbours": {"Ba1": "4 Ge at 3.49 Å, 3 Al (2 at 3.53 and 1 at 3.88 Å) and 8 Ba (2 at 4.17, 4 at 4.36 and 2 at 4.38 Å)", "Ba2": "4 Al at 3.53 Å, 3 Ge (2 at 3.62 and 1 at 3.76 Å) and 8 Ba (2 at 4.17, 4 at 4.36 and 2 at 4.38 Å)", "Al": "2 Ge at 2.64 Å (112° apart) and 7 Ba (6 at 3.53 and 1 at 3.88 Å)", "Ge": "2 Al at 2.64 Å (112° apart) and 7 Ba (4 at 3.49, 2 at 3.62 and 1 at 3.76 Å)"}, "lowest_mixture_of_other_formulas": [{"formula": "Ba3Al2Ge2", "space_group": "Immm", "share_of_atoms": 0.448, "formation_energy_eV_per_atom": -0.586, "structure_is_from": "the Materials Project"}, {"formula": "Ba2Ge", "space_group": "Pnma", "share_of_atoms": 0.366, "formation_energy_eV_per_atom": -0.64, "structure_is_from": "the Materials Project"}, {"formula": "Ba21Al40", "space_group": "P31m", "share_of_atoms": 0.186, "formation_energy_eV_per_atom": -0.298, "structure_is_from": "the Materials Project"}], "energy_above_that_mixture_meV_per_atom": 45}, "notes_on_the_results": {"notes": ["The magnetic order is undecided, since no order with opposed spins was tried. DFT often gives a metal weak moments that the real one lacks, so this one's may not be real."]}, "run_times": {"relaxation_and_ground_state": ["The learned potential PET-MAD, first guess at the structure, which DFT may not use (4 atoms): 12 s on 4 vCPUs (AMD EPYC).", "r²SCAN single point, 4 runs (4 atoms): from 5 s (216 k-points, light settings) to 13 s (216 k-points, spin-polarised, light settings) on 4 vCPUs (AMD EPYC), summing to 36 s.", "r²SCAN relaxation, 4 runs (4 atoms): from 10 s (270 k-points, spin-polarised, 5 steps) to 40 s (1,536 k-points, spin-polarised, 3 steps) on 16 vCPUs, summing to 1.8 min.", "r²SCAN relaxation (4 atoms, 270 k-points, 6 steps): 20 s on 4 vCPUs (AMD EPYC).", "r²SCAN single point with band energies, 2 runs (4 atoms, 1,536 k-points, spin-polarised): 21 s (bands at 256 k-points) and 21 s (bands at 23 k-points) on 16 vCPUs.", "Together these used 44 vCPU-minutes."]}}